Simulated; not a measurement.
{"formula": "YbS", "space_group": "Fm-3m", "property": "the elastic constants, and the bulk, shear and Young's moduli", "method": {"name": "small strains, starting from the crystal as relaxed in vdW-DF-cx", "program": "VASP 6.6.1", "run_in": "vdW-DF-cx", "as_run": ["VASP strained the relaxed crystal, in vdW-DF-cx."], "in_general": "The cell is strained slightly along each independent direction, its atoms are relaxed, and the elastic constants are read from the stresses, in the ground state's own method and magnetic order. The moduli are Hill's means for a dense polycrystal at 0 K. They say how a perfect crystal gives at first, and nothing of when it yields or breaks. Our DFT code, VASP or ABINIT gives the forces and stresses, and our own scripts fit the constants to them. Outside our DFT code they also relax the atoms, and they correct VASP's stress for its cutoff."}, "notes": ["VASP strained the relaxed crystal, in vdW-DF-cx."], "values": {"bulk_modulus_in_GPa": 70, "shear_modulus_in_GPa": 57, "Young's_modulus_in_GPa": 134}, "structure": {"cell": {"a": 5.488}, "sites": [["Yb", "4a", 0, 0, 0], ["S", "4b", 0.5, 0.5, 0.5]], "relaxed_in": "vdW-DF-cx", "starting_structure": "a measured one from the Crystallography Open Database"}, "notes_on_the_results": {"notes": ["Elastic constants in GPa (atoms relaxed under strains of about 2%): C₁₁ = 195, C₁₂ = 8.1, C₄₄ = 39.8.", "A polycrystal, by Hill's mean: bulk modulus 70.4 GPa, shear modulus 56.5 GPa, Young's modulus 134 GPa, Poisson's ratio 0.18."]}, "run_times": {"this_calculation": ["The learned potential PET-OMat, finite-difference Hessian to precondition DFT's relaxation, 2 runs (2 atoms): 1 s each on 4 vCPUs (AMD EPYC).", "VASP, vdW-DF-cx relaxation in a fixed cell for the elastic constants, 2 runs (2 atoms, 21×21×21 k-mesh, 1 step): 3.8 to 4.1 min each on 16 vCPUs (AMD EPYC).", "Together these used 2.1 vCPU-hours."]}}